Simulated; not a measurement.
{"formula": "Ti2Pd3", "space_group": "Cmcm", "property": "electron–phonon coupling and superconductivity", "method": {"name": "Harmonic phonons and their coupling to the electrons by linear response in r²SCAN, without spin–orbit coupling, and then the isotropic Eliashberg equations, with an assumed μ* of 0.13, the conventional value (arXiv:cond-mat/9604124), which we take at the phonons' root mean square energy", "program": "dft", "known_error": "In our tests on 39 superconductors it gave 0.3 to 5.5 times the measured transition temperature, and typically 1.3 times, on 20 its λ was typically 1.5 times the value inferred from experiment, and a few metals that hardly superconduct, or don't, got transitions of up to 12 K."}, "notes": ["The mesh of phonons stands for a supercell 14 Å wide. The electrons' smearing of 0.4 eV, with which the phonons were calculated, can hide a weak charge-density wave. For the sums over the Fermi surface, the phonons and their coupling were interpolated onto a much denser mesh.", "A transition temperature of zero means that none was found down to 0.1 K.", "Our own script gets the gap at 0 K, which is Δ and not 2Δ, from the isotropic transition by Mitrović's fit, the coherence length from that gap, and the penetration depth from λ and the plasma energy, as means over directions for a crystal without defects."], "caution": "Some of these results are doubtful; see the notes after them.", "values": {"electron_phonon_coupling_lambda": 0.4, "lambda_by_the_element_that_moves": {"Ti": 0.1, "Pd": 0.3}, "three_lowest_branches_share_of_lambda_percent": 34, "most_strongly_coupled_share_of_the_zone_that_gives_half_of_lambda_percent": 44, "superconducting_temperature_K": 0.22, "superconducting_temperature_at_other_mu_star_K": {"0.10": 0.52, "0.16": 0}, "superconducting_temperature_anisotropic_K": 0.29, "superconducting_temperature_by_mcmillans_formula_K": 0.27, "superconducting_temperature_by_allen_and_dynes_formula_K": 0.28, "superconducting_gap_meV": 0.034, "london_penetration_depth_nm": 77, "coherence_length_nm": 1300, "sommerfeld_coefficient_with_phonon_enhancement_mJ_per_K2_per_mol_of_formula_units": 11, "states_of_both_spins_at_fermi_level_per_eV_per_atom": 0.64, "plasma_energy_eV": 3.0, "root_mean_square_fermi_speed_1e6_m_per_s": 0.29, "coupling_weighted_logarithmic_mean_phonon_energy_meV": 12, "coupling_weighted_root_mean_square_phonon_energy_meV": 16, "lambda_times_mean_square_phonon_energy_meV2": 110, "phonon_energy_below_which_half_of_lambda_lies_meV": 11, "highest_phonon_energy_meV": 36}, "structure": {"cell": {"a": 14.291, "b": 4.69, "c": 4.599}, "sites": [["Ti", "8g", 0.1079, 0.2303, 0.25], ["Pd", "4c", 0, 0.7039, 0.25], ["Pd", "8g", 0.1946, 0.719, 0.25]], "relaxed_in": "r²SCAN", "starting_structure": "a measured one from the Crystallography Open Database"}, "ground_state": {"method": "r²SCAN", "program": "dft", "energy_above_hull_meV_per_atom": 0, "magnetic_order": "none"}, "notes_on_the_results": {"notes": ["The anisotropic transition temperature is from equations that let the gap vary over the Fermi surface, and follow the density of states away from the Fermi level. At a quarter of that temperature, the middle 90% of the states at the Fermi level have gaps of 0.023 to 0.059 meV, a spread of 90% of their mean. With a transition under 1 K, that spread is unsure, and isn't among the values.", "With an eighth of the points on the mesh for the Fermi surface, λ comes out within 1%, and the transition within 0.1 K. The full mesh's density of states is within 3% of the converged one. The phonons' own mesh wasn't refined. The phonons were calculated directly at none of the wavevectors that would double the primitive cell, so an instability there could be missed."]}, "run_times": {"this_property": ["r²SCAN single point, 2 runs (10 atoms): 17 s (75 k-points) and 34 s (576 k-points) on 4 vCPUs (Intel Xeon).", "r²SCAN relaxation (10 atoms, 240 k-points, 3 steps): 6 s on 16 vCPUs (Intel Xeon).", "r²SCAN DFPT electron–phonon coupling with its ground state, Boltzmann resistivity and Eliashberg equations (10 atoms, 120 k-points, 15-point q-mesh, 3,240-point fine k- and q-mesh): 37 min on 60 vCPUs (Intel Xeon).", "Together these used 37 vCPU-hours."]}}